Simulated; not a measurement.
{"formula": "CaIrGa3Al", "space_group": "Pmma", "property": "relaxed structure and formation energy", "method": {"name": "r²SCAN", "program": "dft", "known_error": "On alloys and other crystals with few anions or none in our tests, it missed measured formation enthalpies by 0.05 eV per atom and volumes by 1.5% on average. Its competing phases and elements may have used any of our builds. Put on one zero, their energies agreed within 0.13 meV per atom in nine of ten, but about one magnetic run in fifty ended in another state."}, "notes": ["A learned potential took the relaxation's first steps, and DFT finished it. No distortion of lower symmetry was looked for, except any that an order of spins or orbitals brings, so the crystal may be unstable against one.", "The values with spin–orbit coupling rest on a further run, with no atom moved. All the others leave it out.", "The hull is built from a list of measured and predicted phases of these elements, in the same method. Most of those were relaxed by a learned potential and then loosely by DFT, which in a few left the potential's cell as it was.", "In our tests the cohesive energies of 22 transition metals missed by 0.4 eV per atom on average, and a compound carries its elements' errors in proportion.", "The states at the Fermi level are averaged over about 0.1 eV.", "A label such as Ga1 counts that element's sites, in the structure's order.", "The formation energy is relative to fcc Ca, fcc Ir, α-Ga and fcc Al.", "Our list of phases has no other structure of this formula, so none was compared."], "structure": {"cell": {"a": 7.852, "b": 4.007, "c": 6.93}, "sites": [["Ca", "2e", 0.25, 0, 0.387], ["Ir", "2e", 0.25, 0, 0.8098], ["Ga", "2f", 0.25, 0.5, 0.0604], ["Ga", "4j", 0.0605, 0.5, 0.6925], ["Al", "2a", 0, 0, 0]], "relaxed_in": "r²SCAN", "before_relaxation": {"source": "a calculated one from the Open Quantum Materials Database", "space_group": "Pmma", "cell": {"a": 7.907, "b": 4.033, "c": 6.988}, "sites": [["Ca", "2e", 0.25, 0, 0.385], ["Ir", "2e", 0.25, 0, 0.8079], ["Ga", "2f", 0.25, 0.5, 0.0606], ["Ga", "4j", 0.0599, 0.5, 0.6899], ["Al", "2a", 0, 0, 0]]}}, "values": {"formation_energy_eV_per_atom": -0.613, "energy_above_hull_meV_per_atom": 59, "cohesive_energy_eV_per_atom": 4.17, "band_gap_eV": 0.0, "states_at_fermi_level_per_eV_per_atom": 0.21, "unenhanced_sommerfeld_coefficient_mJ_per_K2_per_mol_of_atoms": 0.5, "density_g_per_cm3": 7.13, "volume_Å3_per_atom": 18.17, "magnetic_order": "none", "formation_energy_with_spin_orbit_eV_per_atom": -0.606, "band_gap_with_spin_orbit_eV": 0.0, "states_at_fermi_level_with_spin_orbit_per_eV_per_atom": 0.22, "dimensions_of_bonding": 3, "is_polar": false, "nearest_neighbours_Å": {"Ir–Al": 2.36, "Ir–Ga": 2.62, "Ca–Ir": 2.93}, "neighbours": {"Ca": "1 Ir at 2.93 Å, 10 Ga (2 at 3.02, 4 at 3.20 and 4 at 3.27 Å) and 2 Al at 3.32 Å", "Ir": "2 Al at 2.36 Å (112° apart), 6 Ga (4 at 2.62 and 2 at 2.65 Å) and 1 Ca at 2.93 Å", "Ga1": "2 Ir at 2.65 Å, 4 Al at 2.84 Å, 4 Ga (2 at 2.95 and 2 at 2.98 Å) and 2 Ca at 3.02 Å [distorted cuboctahedron]", "Ga2": "2 Ir at 2.62 Å, 4 Ga (1 at 2.83, 1 at 2.95 and 2 at 2.98 Å), 2 Al at 2.96 Å and 4 Ca (2 at 3.20 and 2 at 3.27 Å)", "Al": "2 Ir at 2.36 Å (180° apart), 8 Ga (4 at 2.84 and 4 at 2.96 Å) and 2 Ca at 3.32 Å [distorted cuboctahedron]"}, "shortest_distances_of_other_pairs_Å": {"Al–Al": 3.93}, "lowest_mixture_of_other_formulas": [{"formula": "CaGa4", "space_group": "I4/mmm", "share_of_atoms": 0.417, "formation_energy_eV_per_atom": -0.422, "structure_is_from": "the Materials Project"}, {"formula": "IrAl", "space_group": "Pm-3m", "share_of_atoms": 0.333, "formation_energy_eV_per_atom": -1.037, "structure_is_from": "the Materials Project"}, {"formula": "CaGa2", "space_group": "P6_3/mmc", "share_of_atoms": 0.25, "formation_energy_eV_per_atom": -0.601, "structure_is_from": "the Materials Project"}], "energy_above_that_mixture_meV_per_atom": 59}, "notes_on_the_results": {"notes": ["No moments survive from a start with parallel spins."]}, "run_times": {"relaxation_and_ground_state": ["The learned potential PET-MAD, first guess at the structure, which DFT may not use (12 atoms): 11 s on 4 vCPUs (AMD EPYC).", "r²SCAN single point, 4 runs (12 atoms): from 8 s (160 k-points, light settings) to 29 s (400 k-points) on 4 vCPUs (AMD EPYC), summing to 71 s.", "r²SCAN relaxation, 2 runs (12 atoms): 11 s (168 k-points, 6 steps) and 17 s (400 k-points, 4 steps) on 16 vCPUs (AMD EPYC).", "r²SCAN single point with band energies (12 atoms, 224 k-points, bands at 198 k-points): 15 s on 16 vCPUs (AMD EPYC).", "r²SCAN single point with density of states (12 atoms, 108 k-points, 864-point k-mesh for the density of states): 14 s on 16 vCPUs (AMD EPYC).", "r²SCAN+SOC single point with density of states (12 atoms, 108 k-points, 864-point k-mesh for the density of states): 36 s on 16 vCPUs (AMD EPYC).", "Together these used 30 vCPU-minutes."]}}